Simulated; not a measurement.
{"formula": "Y6C2N", "space_group": "C2/m", "property": "phonon-limited electrical resistivity", "method": {"name": "An attempt at harmonic phonons and their coupling to each spin's electrons by linear response in PBEsol, without spin–orbit coupling, and then at the Boltzmann equation with the spins held as they came out, whose result our own script scales to the converged plasma energies", "program": "dft"}, "notes": ["Magnons and disorder of the spins are left out. They add to the resistivity and mix the two spins' currents, the more so the nearer the ordering temperature is, which isn't calculated here.", "The second relaxation and the linear response have no dispersion forces.", "These numbers are for spins that are held in order, which can itself make directions differ. If the real crystal orders only below 300 K, or not at all, then at 300 K its current isn't polarised, and any disordered moments may scatter more than the phonons do.", "It's in PBEsol since we don't run r²SCAN's linear response on magnets."], "caution": "Some of these results are doubtful; see the notes after them.", "structure": {"cell": {"a": 15.839, "b": 3.57, "c": 7.308, "beta": 105.36}, "sites": [["Y", "4i", 0.1592, 0, 0.0962], ["Y", "4i", 0.1718, 0, 0.5676], ["Y", "4i", 0.4945, 0, 0.7684], ["C", "4i", 0.3358, 0, 0.6712], ["N", "2a", 0, 0, 0]], "relaxed_in": "r²SCAN+rVV10", "starting_structure": "a calculated one from the Alexandria database"}, "values": {"resistivity_300K_microohm_cm": null}, "ground_state": {"method": "r²SCAN+rVV10", "program": "dft", "energy_above_hull_meV_per_atom": 21, "magnetic_order": "ferromagnetic"}, "notes_on_the_results": {"notes": ["No value is given. Its moments change by 100% with the smearing and k-points of the linear response, so they are too fragile for it.", "The run's numbers follow all the same. They may be far off.", "The DFT code relaxed the crystal again in PBEsol, starting from the ground state's magnetic order, where its volume is 2.7% smaller. The moments within its atoms' spheres are 6% below the ground state's, and its net moment is 1.04 μB per formula unit, against the ground state's 0.96. Linear response gave its harmonic phonons and their coupling to each spin's electrons, on a mesh that stands for a supercell 12 Å wide.", "With the spins held as they came out, the Boltzmann equation gives a perfect crystal 79.5 μΩ cm from phonons at 300 K, as the inverse of its mean conductivity. Its principal values are 58.4, 65.5 and 188. The mean free path, weighted by the current, is 2.93 nm. That is so short that a real crystal's resistivity would begin to saturate.", "Carriers, in PBEsol: those of each spin have a plasma energy of 1.63 eV and 0.74 states per eV per atom, with λ = 0.40 and λ_tr = 0.48. λ_tr counts each collision by how much it turns the current.", "The two spins conduct alike along every direction, so the current isn't polarised.", "By Drude's formula, the resistivity is scaled from the plasma energies on the Fermi surface's mesh to the converged ones. On half as many points along each axis of that mesh, it differs by up to 10%. For a spin that carries much of the current, the density of states on the mesh for the Fermi surface is 3% above the converged one, so λ is probably about as much too high. The phonons' own mesh wasn't refined. At q = (0.5, 0.5, 0), q = (0.5, 0.5, −0.5), q = (1, 0, 0) and q = (1, 0, −0.5) in the reciprocal axes of the cell that is given, where a distortion would double the primitive cell, the phonons are merely interpolated, so an instability there could be missed.", "The remaining notes are on the crystal's structure and ground state.", "DFT often gives a metal weak moments that the real one lacks, so this one's may not be real."], "on_the_method": {"known_error": "It leaves out magnons and disorder of the spins, and in our tests it gave 0.24 to 0.79 times the measured resistivities of seven magnets that are ordered at 300 K, and Fe's current a polarisation of 21%, against 77% measured in a film (arXiv:2412.20531). Those runs had passed the checks that this one failed."}}, "run_times": {"this_property": ["PBEsol single point (9 atoms, 60 k-points, spin-polarised): 10 s on 4 vCPUs (AMD EPYC).", "PBEsol single point (9 atoms, 525 k-points, spin-polarised): 9 s on 16 vCPUs (AMD EPYC).", "PBEsol relaxation (9 atoms, 192 k-points, spin-polarised, 6 steps): 15 s on 16 vCPUs (AMD EPYC).", "PBEsol DFPT electron–phonon coupling with its ground state and Boltzmann resistivity (9 atoms, 270 k-points, 10-point q-mesh, 5,120-point fine k- and q-mesh, spin-polarised): 60 min on 60 vCPUs (Intel Xeon).", "Together these used 60 vCPU-hours."]}}